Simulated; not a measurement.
{"formula": "ScAlCO", "space_group": "R-3m", "property": "surface energy and band edges", "of": {"face": "(1 0 -1 1)", "termination": "half a plane of Sc, with O at 0.56 Å beneath it as cut"}, "method": {"name": "r²SCAN on a slab, with HSE06 for the band edges that are marked so", "program": "dft", "known_error": "In our tests on ten faces, ionisation energies were on average 0.4 eV off in HSE06 and 0.8 in r²SCAN, and up to 1.1 and 1.7 too low (MgO), and seven faces' affinities 0.3 and 0.4 eV off on average, and up to 0.9 and 1.2; the surface energy is untested."}, "notes": ["The cut leaves half of one plane on each side, and a face that ends in a whole plane can have very different values.", "The cut breaks 9.1 Sc–C (2.39 Å), 6.1 Al–C (2.02 Å) and 6.1 Sc–O (2.13 Å) bonds per nm², besides 9.1 Sc–Al (2.88 Å) contacts, for the two new faces together.", "The slab is bare and stoichiometric. A learned potential (PET-OMat) chose its cut and starting positions, from which r²SCAN relaxed it, with its middle held. A reconstruction may have been missed.", "The remaining notes are on the crystal's structure and ground state.", "A real form can lie above another if it is made at high pressure or temperature. DFT can also misrank two forms, as r²SCAN puts rutile above anatase, and hcp Co above bcc."], "structure": {"cell": {"a": 3.27, "c": 30.08}, "sites": [["Sc", "3a", 0, 0, 0], ["Sc", "3b", 0, 0, 0.5], ["Al", "6c", 0, 0, 0.2391], ["C", "6c", 0, 0, 0.1181], ["O", "6c", 0, 0, 0.3002]], "relaxed_in": "r²SCAN", "starting_structure": "a measured one from the Crystallography Open Database", "slab": {"atoms": 96, "thickness_A": 16.9, "surface_cell": {"a": 6.54, "b": 10.2, "gamma": 99.2}}}, "values": {"surface_energy_J_per_m2": 2.11, "ionisation_energy_eV": 2.83, "electron_affinity_eV": 2.21, "ionisation_energy_hse06_eV": 3.07, "electron_affinity_hse06_eV": 1.89, "gap_at_face_eV": 0.62, "tensile_surface_stress_averaged_over_directions_N_per_m": 0.6, "outer_atoms_move_out_from_slab_middle_A": {"Sc": -0.16}}, "ground_state": {"method": "r²SCAN", "program": "dft", "energy_above_hull_meV_per_atom": 15, "magnetic_order": "none"}, "notes_on_the_results": {"notes": ["Another cut of this face gives 2.44 J/m², as the mean of its two sides.", "The remaining notes are on the crystal's structure and ground state.", "The crystal lies 15 meV per atom above another structure of this formula, one from the Materials Project in space group P6_3mc.", "At its size, the gap in r²SCAN is typically 20 to 40% too narrow, by our tests, and can be under half the real one."]}, "run_times": {"this_property": ["The learned potential PET-OMat, first guess at the structure, which DFT may not use (8 atoms): 9 s on 4 vCPUs (Intel Xeon).", "The learned potential PET-OMat, screening and relaxations of candidate slabs, 3 runs (at most 128 atoms): from 32 s (1 face) to 5.1 min (13 faces) on 16 vCPUs (AMD EPYC), summing to 6.8 min.", "r²SCAN relaxation in a fixed cell, 9 runs (cell with vacuum): from 18 s (48 atoms, 28 k-points, 4 steps) to 97 s (48 atoms, 48 k-points, 7 steps) on 16 vCPUs (AMD EPYC), summing to 5.9 min.", "r²SCAN single point, 13 runs: from 12 s (32 atoms, 27 k-points, cell with vacuum) to 94 s (48 atoms, 102 k-points, cell with vacuum) on 16 vCPUs (AMD EPYC), summing to 7.8 min.", "r²SCAN single point, 10 runs: from 12 s (8 atoms, 324 k-points) to 33 s (32 atoms, 14 k-points, cell with vacuum) on 4 vCPUs, summing to 3.7 min.", "r²SCAN single point with band energies, 3 runs (cell with vacuum): from 27 s (48 atoms, 27 k-points, bands at 23 k-points) to 65 s (96 atoms, 15 k-points, bands at 17 k-points) on 16 vCPUs (AMD EPYC), summing to 2.0 min.", "r²SCAN single point with band energies, 2 runs (8 atoms, bands at 1 k-point): 5 s (196 k-points) and 6 s (169 k-points) on 4 vCPUs (AMD EPYC).", "HSE06 single point with band energies (8 atoms, 169 k-points, bands at 2 k-points): 12 s on 16 vCPUs (AMD EPYC).", "HSE06 single point, 4 runs (cell with vacuum): from 32 s (32 atoms, 10 k-points) to 2.3 min (64 atoms, 6 k-points) on 16 vCPUs (AMD EPYC), summing to 4.7 min.", "Together these used 7.6 vCPU-hours.", "These runs were for 5 cuts of its faces together."]}}